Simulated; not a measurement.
{"formula": "Zr5Co4Ru", "space_group": "P4/mmm", "property": "optical response and colour of a metal", "method": {"name": "r²SCAN", "program": "dft", "known_error": "In our tests on 21 metals, its reflectance near 633 nm missed the measured one by 4 percentage points in the median, but by 19 to 28 in copper, TiN and AuAl₂, and in an earlier test by 38 in VN."}, "notes": ["The spectrum is that of independent particles, without local fields or spin–orbit coupling. The free electrons' damping isn't calculated, but taken as 0.1 eV. The transitions between bands are smeared by 0.1 eV, and their lifetimes, which would smooth peaks and dips, are left out.", "A reflectance is a flat surface's at normal incidence, and the colour is that of its mirror reflection in daylight. They and ε are means over polarisations. The film is free-standing and has that mean ε, and the sunlight is AM1.5G. The sphere is far smaller than the wavelength, and a value for a range is a mean over photon energy. The dip is the lowest clear local minimum from 390 to 750 nm, and its place is only rough.", "These are the figures of the magnetic order that is given, and can change much with that order. The plasma energy and colour can be far off if the moments are false.", "The lowest plasmon is taken as the first energy at which ε₁ rises through zero with an ε₂ under 2, or under 5 if that zero is sharp. The strongest peak of energy loss can lie far higher. Over 8 eV ε₁ often grazes zero, so the plasmon can be many eV wide, and another zero could have counted. Its energy hasn't been tested against measurement.", "The remaining notes are on the crystal's structure and ground state.", "r²SCAN puts the magnetic metals Cr, Fe and Co too low in energy beside many of their compounds, so one that has been made can seem unstable, most of all where that element is among its competing phases.", "r²SCAN can give a metal moments that are too large, or that the real one lacks, and can choose the wrong order."], "values": {"unscreened_plasma_energy_of_free_electrons_eV": 4.22, "least_unscreened_plasma_energy_over_polarisations_eV": 3.51, "polarisation_of_plasmon_and_onset": "across c", "lowest_plasmon_eV": 14.19, "interband_onset_eV": null, "reflectance_percent": {"450 nm": 50, "550 nm": 47, "633 nm": 46, "650 nm": 47}, "permittivity_at_633_nm": {"ε1": 8.1, "ε2": 17}, "dip_in_reflectance": {"wavelength_nm": 580, "reflectance_percent": 46}, "interband_ε2": {"0.5 eV": 40, "0.75 eV": 30, "1 eV": 17, "1.25 eV": 15, "1.5 eV": 17, "2 eV": 17, "3 eV": 19, "5 eV": 12}, "colour_CIELAB": {"L*": 74, "a*": 0, "b*": -3, "C*": 3}, "sunlight_absorbed_by_an_opaque_piece_percent": 48, "daylight_through_a_10_nm_film_percent": 24, "width_of_hyperbolic_range_eV": 0.0, "absorption_of_a_small_sphere_in_water_um2_per_um3": {"400 to 700 nm": 10, "700 to 1350 nm": 6.7}, "mean_interband_ε2_from_800_to_2500_nm": 22}, "structure": {"cell": {"a": 3.22, "c": 16.101}, "sites": [["Zr", "1a", 0, 0, 0], ["Zr", "2g", 0, 0, 0.199], ["Zr", "2g", 0, 0, 0.3977], ["Co", "2h", 0.5, 0.5, 0.0991], ["Co", "2h", 0.5, 0.5, 0.2987], ["Ru", "1d", 0.5, 0.5, 0.5]], "relaxed_in": "r²SCAN", "starting_structure": "a calculated one from the Alexandria database"}, "ground_state": {"method": "r²SCAN", "program": "dft", "energy_above_hull_meV_per_atom": 4, "magnetic_order": "ferromagnetic"}, "notes_on_the_results": {"notes": ["The free electrons' plasma energy is 4.22 eV (4.5 across c and 3.5 along c). The plasmon is given for light polarised across c, where the crystal conducts best. That polarisation's ε₁ first rises through zero at 1.18 eV, but with an ε₂ of 16 that is too damped to count as a plasmon. The lowest zero that is sharp, or has little loss, is the plasmon at 14.19 eV.", "Up to 8 eV, the mean ε₂ of the transitions between bands has a local peak of 20 at 2.6 eV. For light polarised across c, the ε₂ of the transitions between bands is already over 1 at 0.3 eV, the lowest energy that is looked at, so no onset is given. A clear window, in which it stays under 1 just above the plasmon, is looked for only where the plasmon lies under 5 eV.", "Between 0.5 and 5 eV, a small sphere of it in water absorbs with its most prominent peak at 1.13 eV, where its cross-section for each volume is 7.9 μm² per μm³ and ε is −0.13 + 13i for the polarisation that absorbs most. By 5 eV that cross-section has risen further, to 43. The sphere's plasmon needs ε₁ near −3.5 and a small ε₂.", "From 3.84 eV to 3.96 eV, ε₁ is negative for one polarisation and positive for another. But to count as hyperbolic it has to be larger in size than ε₂ in both, and no such range is 0.05 eV wide. Within that stretch it comes nearest at 3.91 eV, where ε is −0.72 + 19i across c and 0.80 + 20i along c."]}, "run_times": {"this_property": ["r²SCAN single point with independent-particle optics (10 atoms, 512 k-points, 128-point k-mesh for the optics, 177 bands, k·p interpolation between the k-points, spin-polarised): 2.4 min on 4 vCPUs (AMD EPYC)."]}}